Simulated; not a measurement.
{"formula": "RbNiPaSe3", "space_group": "Cmcm", "property": "orbital make-up of the electronic states", "method": {"name": "r²SCAN+rVV10, with Löwdin's projections of the states", "program": "our DFT code", "known_error": "In our tests on 61 crystals, our DFT code and VASP agreed within 0.05 eV on a centre and 1 point on a share nine times in ten, but another choice of orbitals often changes a share by 10 to 60% of itself, and typically moves a centre by 0.1 eV, or by 0.3 for an early metal's d and 0.7 for a metal's p."}, "notes": ["Our DFT code projects the states on free atoms' orbitals, made orthogonal by Löwdin's method, and our own script averages over energy, so counts and shares are approximate.", "A shell's centre is the mean energy of the middle 80% of its filled states, over all its element's atoms, and its marks are the means around their 10% and 90% points. Its count includes its share of the bonds, so a formally empty shell has one too.", "Energies are from the valence-band top, and states are counted down to −12 eV, or −17 for Rb 4p, Pa 6d and Se 4p. A shell may have gaps between its marks, so its centre is a mean and needn't be a level. Weight in a distant band can pull a mark far out, and the centre too.", "In reality the 5f states of Pa are much changed by spin–orbit coupling and by correlation, which are left out, so their figures are only a rough guide.", "The shares of the highest filled and the lowest empty state are means over any states that are degenerate with them. Those within 0.3 eV can differ, since a flatter band nearby can outweigh that state.", "The rest of the states lies in shells that aren't named, such as most elements' outer s, or in no orbital, as between the atoms. Most metals' empty p shells aren't projected on, so their neighbours' counts and shares take in part of that weight.", "The d shell of Pa is wide enough to take in part of the neighbours' states, so its weight in the filled states can be too high.", "These states are calculated without spin–orbit coupling, which would split Rb 4p and Se 4p.", "The remaining notes are on the crystal's structure and ground state.", "Few compounds of Pa have been made, so a missing competing phase is likelier than usual.", "With spin–orbit coupling a gap in r²SCAN+rVV10 is usually too narrow, so it needn't be nearer the real one than the gap without."], "caution": "The crystal's structure or ground state is in some doubt; see the notes after the results.", "structure": {"cell": {"a": 4, "b": 15.139, "c": 10.347}, "sites": [["Rb", "4c", 0, 0.2584, 0.25], ["Ni", "4c", 0, 0.5276, 0.25], ["Pa", "4a", 0, 0, 0], ["Se", "4c", 0, 0.9373, 0.25], ["Se", "8f", 0, 0.3771, 0.5665]], "relaxed_in": "r²SCAN+rVV10", "starting_structure": "a calculated one from the Alexandria database"}, "values": {"filled_shells": {"Rb 4p": {"electrons_per_atom": 6.0, "centre_eV": -11.68, "lower_mark_eV": -11.9, "upper_mark_eV": -11.6}, "Ni 3d": {"electrons_per_atom": 8.9, "centre_eV": -1.18, "lower_mark_eV": -3.3, "upper_mark_eV": -0.4}, "Pa 6d": {"electrons_per_atom": 2.9, "centre_eV": null, "lower_mark_eV": null, "upper_mark_eV": -1.0}, "Pa 5f": {"electrons_per_atom": 1.7, "centre_eV": -1.67, "lower_mark_eV": -3.8, "upper_mark_eV": -0.4}, "Se 4p": {"electrons_per_atom": 4.5, "centre_eV": -3.53, "lower_mark_eV": -4.9, "upper_mark_eV": -1.9}}, "shares_within_0.3_eV_of_the_valence_band_top_percent": {"Ni 3d": 66, "Pa 5f": 14, "Se 4p": 13, "Pa 6d": 4, "the rest": 2}, "shares_within_0.3_eV_of_the_conduction_band_bottom_percent": {"Pa 5f": 87, "Pa 6d": 5, "Ni 3d": 4, "Se 4p": 2, "the rest": 2}, "shares_of_the_highest_filled_state_percent": {"Ni 3d": 57, "Pa 5f": 29, "Se 4p": 13, "the rest": 2}, "shares_of_the_lowest_empty_state_percent": {"Pa 5f": 97, "Ni 3d": 1, "Se 4p": 1, "the rest": 2}}, "ground_state": {"method": "r²SCAN+rVV10", "program": "our DFT code", "energy_above_hull_meV_per_atom": 0, "magnetic_order": "none"}, "notes_on_the_results": {"notes": ["Part of Pa 6d lies far down, among the s bands, which pull its lower mark down to −13.4 eV, and can pull its centre too, which comes out at −4.64 eV, so neither is given as a value.", "The highest energy at which Rb 4p holds most of the states is −11.47 eV, and the next band begins 5.35 eV above that.", "The remaining notes are on the crystal's structure and ground state.", "At its size, the gap in r²SCAN+rVV10 is typically 20 to 40% too narrow, by our tests, and can be under half the real one."]}, "run_times": {"this_property": ["Our DFT code, r²SCAN+rVV10 single point with density of states (12 atoms, 192 k-points, 1,176-point k-mesh for the density of states): 33 s on 16 vCPUs (AMD EPYC)."]}}